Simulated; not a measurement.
{"formula": "Sr8Ni3N8", "space_group": "C2/m", "property": "Bader charges", "method": {"name": "r²SCAN, with Bader's analysis of the density", "program": "our DFT code", "known_error": "In our tests on over 100 crystals, our DFT code's and VASP's mean charges of an element differed by 0.01 e in the median, and by about 0.3 e at most, in perchlorates, where our DFT code's match a calculation with all the electrons."}, "notes": ["Sites are numbered by element in the order of the structure's list, and are given only where an element's atoms differ by 0.05 e or more.", "A Bader charge is not an oxidation state: in a salt it's usually smaller, and in an alloy it also counts how the atoms share the space.", "Our own script averages the atoms' charges, and gives any maximum of the density on a bond between two like atoms of a non-metal or metalloid to those atoms.", "The remaining notes are on the crystal's structure and ground state.", "r²SCAN can choose the wrong magnetic order, or give one to a crystal that really has none."], "caution": "The crystal's structure or ground state is in some doubt; see the notes after the results.", "values": {"mean_charges_e": {"Sr": 1.44, "Ni": 0.45, "N": -1.61}, "charges_of_unlike_sites_e": {"Ni1": 0.18, "Ni2": 0.58, "N1": -1.59, "N2": -1.61, "N3": -1.52, "N4": -1.72}, "mean_basin_volumes_Å3": {"Sr": 18.9, "Ni": 18.5, "N": 18.4}}, "structure": {"cell": {"a": 18.571, "b": 5.285, "c": 7.489, "beta": 105.54}, "sites": [["Sr", "4i", 0.097, 0, 0.4602], ["Sr", "4i", 0.17, 0, 0.9801], ["Sr", "4i", 0.3012, 0, 0.6792], ["Sr", "4i", 0.4699, 0, 0.2462], ["Ni", "2a", 0, 0, 0], ["Ni", "4i", 0.3115, 0, 0.2868], ["N", "4i", 0.0262, 0, 0.7938], ["N", "4i", 0.22, 0, 0.3345], ["N", "4i", 0.3234, 0, 0.0601], ["N", "4i", 0.3981, 0, 0.4956]], "relaxed_in": "r²SCAN", "starting_structure": "a calculated one from the Materials Project"}, "ground_state": {"method": "r²SCAN", "program": "our DFT code", "energy_above_hull_meV_per_atom": 92, "magnetic_order": "antiferromagnetic"}, "notes_on_the_results": {"notes": ["The remaining notes are on the crystal's structure and ground state.", "Against the structure on which the magnetic orders were first compared, the lowest one's relaxation shifts atoms by up to 0.04 Å.", "Without a U, the gap in r²SCAN of a compound with moments on an open d shell can be several times too narrow."]}, "run_times": {"this_property": ["Our DFT code, r²SCAN single point with Bader charges (38 atoms, 60 k-points, spin-polarised): 1.9 min on 16 vCPUs (Intel Xeon)."]}}